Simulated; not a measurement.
{"formula": "NbCl4", "space_group": "C2/m", "property": "spin–orbit splittings at the band edges", "method": {"name": "r²SCAN with spin–orbit coupling", "program": "dft", "known_error": "In our tests on 11 semiconductors with no atom heavier than tellurium, r²SCAN's split-off energies were typically 5% under the measured ones (in Carrier and Wei, arXiv:cond-mat/0403409), while its gaps are usually too narrow, and its spin splittings have had only one test against measurement (Sakano et al., arXiv:1205.3005)."}, "notes": ["The bands, and so the gap, were made self-consistent with spin–orbit coupling, with no atom moved.", "The crystal has an inversion, which with time reversal keeps every level twofold, so no band's spins are split.", "Coordinates of k are in the reciprocal axes of the conventional cell.", "The remaining notes are on the crystal's structure and ground state.", "The gap of a halide in r²SCAN+rVV10 is typically 25 to 35% too narrow, by our tests."], "values": {"r²SCAN_gap_without_the_coupling_eV": 1.24, "r²SCAN_gap_with_the_coupling_eV": 1.23, "valence_top_at": "near k = (0.54, 0.15, −0.71)", "conduction_bottom_at": "Γ", "valence_spin_splitting_meV": 0, "valence_spin_splitting_coefficient_α_eV_Å": 0, "conduction_spin_splitting_meV": 0, "conduction_spin_splitting_coefficient_α_eV_Å": 0}, "structure": {"cell": {"a": 11.724, "b": 6.801, "c": 8.185, "beta": 131.88}, "sites": [["Nb", "4g", 0, 0.2194, 0], ["Cl", "4i", 0.2175, 0, 0.1807], ["Cl", "4i", 0.3099, 0, 0.8416], ["Cl", "8j", 0.0308, 0.2448, 0.3087]], "relaxed_in": "r²SCAN+rVV10", "starting_structure": "a measured one from the Crystallography Open Database"}, "ground_state": {"method": "r²SCAN+rVV10", "program": "dft", "energy_above_hull_meV_per_atom": 0, "magnetic_order": "none"}, "notes_on_the_results": {"notes": ["Without the coupling, neither edge is a threefold level that lies clear of the other bands, so no split-off energy is given."]}, "run_times": {"this_property": ["r²SCAN single point, 2 runs (10 atoms): 8 s (45 k-points) and 16 s (180 k-points) on 4 vCPUs (AMD EPYC).", "r²SCAN single point with band energies, 2 runs (10 atoms, 45 k-points): 10 s (bands at 20 k-points) and 15 s (bands at 69 k-points) on 4 vCPUs (AMD EPYC).", "r²SCAN+SOC single point with band energies (10 atoms, 45 k-points, with a search for the band edges over many further k-points): 14 s on 16 vCPUs (AMD EPYC).", "Together these used 7.0 vCPU-minutes."]}}